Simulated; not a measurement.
{"formula": "La2TiPt4Sn3", "space_group": "P-4m2", "property": "magnetic ground state among collinear orders", "method": {"name": "r²SCAN", "program": "dft", "known_error": "On metals with no moment on V to Ni or in an f shell in our tests, it told rightly whether a magnet has a net moment or is an antiferromagnet in 4 of 7, gave moments to 7 of 18 that have no magnetic order, and made weak magnets' moments several times too large. Its competing phases and elements may have used any of our builds. Put on one zero, their energies agreed within 0.13 meV per atom in nine of ten, but about one magnetic run in fifty ended in another state."}, "notes": ["The moments are spins alone, and a site's is that within a sphere whose radius is about 0.4 of its atom's shortest bond.", "A label such as Pt3 counts that element's sites, in the structure's order.", "The values with spin–orbit coupling rest on a further run, with no atom moved and the spins started along c. All the others leave it out.", "r²SCAN can give a metal moments that are too large, or that the real one lacks, and can choose the wrong order."], "caution": "Some of these results are doubtful; see the notes after them.", "values": {"magnetic_order": "antiferromagnetic", "kind_of_order_is_decided_in_this_method": true, "net_moment_μB_per_formula_unit": 0.0, "site_moments_μB": {"La": [0.06, -0.06], "Ti": [0.71, -0.71], "Pt3": [0.05, -0.05]}, "with_spin_orbit": {"sizes_of_spin_moments_μB": {"Ti": 0.66}}, "without_it_on_the_same_k_points": {"sizes_of_spin_moments_μB": {"Ti": 0.71}}, "list_of_orders": [{"order": "the ground state's order (spins opposed in none of the Ti–Ti pairs at 4.54 Å and all at 10.77 Å)", "energy_meV_per_magnetic_atom": -14.1}, {"order": "parallel spins", "energy_meV_per_magnetic_atom": 0}, {"order": "spins opposed in half of the Ti–Ti pairs at 4.54 Å and none at 10.77 Å (0.5 μB on Ti)", "energy_meV_per_magnetic_atom": 19.0}, {"order": "no moments", "energy_meV_per_magnetic_atom": 28}]}, "structure": {"cell": {"a": 4.547, "c": 10.739}, "sites": [["La", "2g", 0, 0.5, 0.2553], ["Ti", "1a", 0, 0, 0], ["Pt", "1c", 0.5, 0.5, 0.5], ["Pt", "1d", 0, 0, 0.5], ["Pt", "2g", 0, 0.5, 0.8734], ["Sn", "1b", 0.5, 0.5, 0], ["Sn", "2g", 0, 0.5, 0.6301]], "relaxed_in": "r²SCAN", "starting_structure": "a calculated one from the Alexandria database"}, "ground_state": {"method": "r²SCAN", "program": "dft", "energy_above_hull_meV_per_atom": 82}, "notes_on_the_results": {"notes": ["By their coarse meshes of k-points, the list's energies can be several meV off.", "Spins are parallel out to 10.17 Å, and opposed in all of the Ti–Ti pairs at 10.74 Å and in all at 11.66 Å. The spins form alternating (001) layers, 10.7 Å apart.", "This is the lowest state found from seven collinear starts. The list's distances and energies, per Ti, are from rougher runs with fewer k-points, on the structure relaxed from parallel spins. With the two compared states relaxed and with the full k-points, this state lies 16.1 meV per Ti below parallel spins. The list leaves out further states, from +28 up."]}}